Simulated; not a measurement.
{"material": "amorphous Al₆₁B₃₉ oxide", "family": "silicate glasses and oxynitrides", "design": {"base": "Al", "second": "B", "second_percent": 39, "third": null, "third_percent": 0, "fourth": null, "fourth_percent": 0, "nitrogen": 0}, "nominal_atomic_percent": {"Al": 24.4, "B": 15.6, "O": 60.0}, "method": "One cell of this glass, which learned potentials quenched from the melt and DFT then relaxed. One cell's values scatter about the glass's. Springs kept the hot anions from pairing. So fast a quench leaves more disorder than a real glass has, and the composition may really crystallise or unmix. VASP then calculated the cells in r²SCAN+rVV10 at one k-point, without spin. A learned potential proposes how the ions follow a strain or a field, and directions in which it slides are pinned. That can leave one cell's modulus a fifth too high. The moduli are Voigt's averages, an upper bound. Neighbours are counted within 1.32 times the cation's usual distance to its three nearest anions, and their means are over the cations. The mean bond length averages each kind of bond's median. The formation energy is from the elements' crystals and molecules, with no correction. The electrons' responses are plain r²SCAN's. The spectrum is of independent electrons on a finer mesh, with the empty bands raised by HSE06's shift. Tauc's line is fitted where α is 30,000 to 200,000 per cm, and no gap is given where it ends well below the cells' lowest transitions. The index is at 633 nm, from ε∞ in a finite field, with that spectrum's dispersion.", "check_against_measurements": {"summary": "Against measurements on dense films and bulk glasses of oxides and oxynitrides, this method's mean error, and its root-mean-square error in a change, were: density 1% low and 5% (45 cases); Young's modulus 18% low and 21% (29 cases); index 1% high and 3% (34 cases); dielectric constant κ 3% low and 37% (76 cases); Tauc gap 13% low and 23% (31 cases, and 1 with no value). Over amorphous materials of all sorts, they were 1% high and 2% for 50 bond lengths, and 1% high and 13% for 53 coordination numbers. No formation energy or thermal conductivity was compared.", "properties": {"density": {"bar": "met", "least_change_taken_as_resolved": "12%"}, "Young's modulus": {"bar": "missed, with an error in a change of 21% (23% among films), against a bar of 11% and 64% for predicting no change", "least_change_taken_as_resolved": "26%"}, "refractive index": {"bar": "missed, with an error in a change of 4.1% among films, against a bar of 3.5% and 19% for predicting no change", "least_change_taken_as_resolved": "7%"}, "dielectric constant κ": {"bar": "missed, with an error in a change of 37% (45% among films), against a bar of 15% and 90% for predicting no change", "least_change_taken_as_resolved": "45%"}, "Tauc gap": {"bar": "missed, with an error in a change of 23%, against a bar of 9% and 39% for predicting no change", "least_change_taken_as_resolved": "26%"}, "mean bond length": {"bar": "missed, with an error in a change of 2.7% among films, against a bar of 2% and 22% for predicting no change", "least_change_taken_as_resolved": "4%"}, "mean coordination number": {"bar": "missed, with an error in a change of 13% (15% among films), against a bar of 10% and 69% for predicting no change", "least_change_taken_as_resolved": "17%"}}}, "atoms_in_the_cell": {"Al": 24, "B": 16, "O": 60}, "density_g_per_cm3": 2.61, "youngs_modulus_gpa": 88.9, "mean_coordination": 4.025, "mean_bond_length_angstrom": 1.683, "formation_energy_ev_per_atom": -2.924, "bulk_modulus_gpa": 67.234, "shear_modulus_gpa": 34.737, "failures": [], "structure_from_the_learned_potential": {"cubic_cell_side_angstrom": 10.439, "positions_angstrom": {"Al": [[6.318, 7.692, 4.33], [9.235, 6.274, 7.025], [6.961, 1.467, 8.795], [6.913, 2.541, 3.875], [1.035, 6.587, 0.741], [5.201, 9.214, 8.543], [3.602, 7.386, 9.864], [1.554, 0.685, 9.094], [5.595, 3.617, 6.915], [0.872, 3.492, 1.979], [4.563, 9.655, 2.756], [8.455, 5.324, 4.124], [4.573, 6.566, 2.011], [4.273, 9.206, 5.632], [8.317, 0.939, 6.395], [3.013, 5.367, 4.958], [0.387, 7.256, 3.576], [7.279, 4.875, 8.632], [4.601, 6.411, 7.015], [5.582, 4.688, 4.445], [0.541, 8.436, 8.767], [9.107, 10.354, 9.499], [1.517, 7.366, 6.015], [3.771, 3.796, 2.632]], "B": [[5.196, 0.994, 6.892], [1.494, 1.959, 6.682], [8.885, 6.55, 1.635], [3.779, 4.623, 10.392], [2.973, 2.373, 0.335], [9.317, 8.617, 5.626], [4.955, 10.327, 0.14], [7.622, 10.223, 3.708], [1.49, 3.16, 4.523], [7.957, 7.991, 8.631], [2.361, 8.327, 1.989], [8.601, 3.061, 2.109], [7.779, 0.822, 1.477], [1.96, 9.994, 6.566], [9.061, 3.842, 6.482], [6.704, 6.201, 0.562]], "O": [[5.582, 0.493, 9.469], [7.906, 10.235, 2.341], [0.092, 8.339, 4.911], [9.005, 2.572, 6.146], [7.073, 5.117, 10.324], [8.569, 7.49, 5.895], [1.868, 0.773, 6.017], [5.181, 0.195, 1.422], [4.216, 5.6, 3.532], [1.541, 6.338, 4.485], [4.56, 2.149, 6.835], [6.871, 8.752, 8.63], [9.154, 8.647, 8.972], [2.84, 9.414, 2.518], [0.336, 10.156, 9.871], [4.769, 10.222, 4.363], [5.516, 6.88, 0.494], [1.321, 5.082, 1.521], [9.388, 6.387, 3.01], [4.244, 9.215, 10.113], [9.172, 9.864, 6.106], [7.419, 9.023, 4.236], [7.556, 2.1, 2.014], [9.708, 6.66, 0.614], [5.358, 3.278, 3.278], [9.362, 4.954, 5.583], [1.037, 7.908, 2.093], [8.219, 3.808, 3.226], [0.346, 7.205, 7.367], [2.662, 3.798, 4.094], [8.089, 6.662, 8.371], [2.662, 1.164, 10.304], [2.579, 2.729, 1.661], [0.564, 2.907, 3.613], [1.254, 1.982, 7.993], [5.182, 7.677, 5.722], [8.594, 0.968, 8.237], [7.6, 0.972, 4.447], [3.486, 5.624, 9.583], [3.606, 3.301, 10.009], [5.895, 5.32, 7.608], [4.338, 7.685, 8.241], [6.648, 3.524, 5.38], [6.571, 0.905, 6.991], [2.878, 6.341, 6.474], [8.863, 4.512, 7.7], [1.629, 9.705, 7.877], [4.561, 10.167, 7.111], [1.657, 7.546, 9.794], [5.226, 7.976, 2.936], [7.967, 0.701, 0.149], [4.482, 4.725, 5.83], [1.384, 3.065, 5.889], [6.826, 5.975, 4.25], [9.69, 3.092, 1.37], [6.646, 3.143, 8.416], [3.109, 7.335, 1.314], [2.49, 8.926, 5.84], [7.537, 6.617, 1.617], [4.231, 4.833, 1.258]]}}, "structure_relaxed_by_dft": {"cubic_cell_side_angstrom": 10.425, "positions_angstrom": {"Al": [[6.315, 7.682, 4.328], [9.217, 6.257, 7.029], [6.96, 1.463, 8.795], [6.908, 2.54, 3.873], [1.039, 6.572, 0.738], [5.191, 9.207, 8.531], [3.606, 7.374, 9.859], [1.56, 0.672, 9.087], [5.594, 3.621, 6.913], [0.868, 3.476, 1.963], [4.558, 9.651, 2.76], [8.447, 5.313, 4.114], [4.565, 6.557, 2.012], [4.259, 9.192, 5.625], [8.306, 0.94, 6.388], [3.013, 5.365, 4.951], [0.382, 7.247, 3.564], [7.27, 4.868, 8.634], [4.591, 6.401, 7.013], [5.578, 4.686, 4.444], [0.542, 8.417, 8.758], [9.102, 10.347, 9.489], [1.505, 7.35, 6.002], [3.763, 3.784, 2.632]], "B": [[5.189, 0.999, 6.876], [1.488, 1.968, 6.681], [8.87, 6.552, 1.622], [3.803, 4.612, 10.376], [2.998, 2.356, 0.326], [9.285, 8.607, 5.639], [4.944, 10.321, 0.144], [7.619, 10.204, 3.702], [1.477, 3.16, 4.514], [7.946, 7.977, 8.627], [2.354, 8.325, 1.991], [8.581, 3.06, 2.09], [7.753, 0.819, 1.469], [1.947, 9.983, 6.552], [9.059, 3.827, 6.465], [6.681, 6.206, 0.556]], "O": [[5.569, 0.495, 9.452], [7.903, 10.218, 2.332], [0.073, 8.292, 4.924], [9.016, 2.557, 6.128], [7.043, 5.1, 10.327], [8.526, 7.49, 5.934], [1.857, 0.778, 6.004], [5.177, 0.204, 1.43], [4.217, 5.596, 3.533], [1.562, 6.345, 4.453], [4.554, 2.157, 6.82], [6.858, 8.738, 8.62], [9.149, 8.641, 8.948], [2.838, 9.414, 2.516], [0.342, 10.146, 9.878], [4.771, 10.218, 4.366], [5.49, 6.886, 0.484], [1.324, 5.068, 1.518], [9.37, 6.378, 3.001], [4.234, 9.202, 10.105], [9.162, 9.863, 6.094], [7.426, 8.999, 4.232], [7.529, 2.098, 2.009], [9.699, 6.642, 0.601], [5.345, 3.261, 3.292], [9.364, 4.953, 5.569], [1.023, 7.906, 2.084], [8.208, 3.808, 3.212], [0.346, 7.18, 7.365], [2.652, 3.801, 4.08], [8.082, 6.641, 8.391], [2.696, 1.144, 10.278], [2.58, 2.723, 1.647], [0.554, 2.898, 3.6], [1.261, 1.979, 7.997], [5.171, 7.666, 5.712], [8.59, 0.97, 8.225], [7.577, 0.969, 4.443], [3.495, 5.61, 9.567], [3.653, 3.282, 9.998], [5.891, 5.322, 7.608], [4.328, 7.68, 8.23], [6.656, 3.532, 5.38], [6.565, 0.905, 6.982], [2.868, 6.331, 6.469], [8.841, 4.5, 7.682], [1.613, 9.69, 7.865], [4.549, 10.156, 7.097], [1.662, 7.532, 9.782], [5.215, 7.971, 2.937], [7.939, 0.707, 0.137], [4.482, 4.723, 5.828], [1.378, 3.072, 5.884], [6.82, 5.969, 4.237], [9.672, 3.078, 1.348], [6.639, 3.139, 8.411], [3.097, 7.32, 1.324], [2.481, 8.911, 5.828], [7.521, 6.65, 1.598], [4.238, 4.827, 1.266]]}}, "run_times": ["melt and quench on the learned potential PET-MAD-S 1.6 (with VASP's single points, to correct its pressure), 6 runs (100 atoms): 4,888 to 7,010 s each on 4 vCPUs (AMD EPYC, Intel Xeon).", "r²SCAN+rVV10 relaxation in VASP, 6 runs (100 atoms): 176 to 552 s each on 16 vCPUs (AMD EPYC, Intel Xeon).", "r²SCAN response to a field in VASP, 4 runs (100 atoms): 821 to 1,133 s each on 16 vCPUs (AMD EPYC).", "r²SCAN+rVV10 force constants in VASP, 4 runs (100 atoms): 474 to 586 s each on 16 vCPUs (AMD EPYC).", "r²SCAN+rVV10 elastic constants in VASP, 6 runs (100 atoms): 623 to 1,196 s each on 16 vCPUs (AMD EPYC, Intel Xeon).", "HSE06 levels in VASP, 4 runs (100 atoms): 113 to 219 s each on 16 vCPUs (AMD EPYC).", "r²SCAN optical spectrum in VASP, 4 runs (100 atoms): 287 to 473 s each on 16 vCPUs (AMD EPYC, Intel Xeon)."]}